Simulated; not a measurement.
{"film": "amorphous In–Ga–Zn oxide (In:Ga:Zn = 1:4:1)", "defect": "one added H", "method": "Plane-wave PAW DFT in VASP 6.6.1, with the potentials In_d, Ga_d_GW, Zn, O and H, at 450 eV, in a periodic amorphous cell of about 72 metal atoms, made self-consistent at the one k-point (¼, ¼, ¼). Each run begins with a rough one in PBEsol, which in a charged cell gives a BRMIX warning, as it starts from neutral atoms. Every run is a single point at a structure that r²SCAN relaxed in our DFT code, in a cell that a learned potential had quenched. A defect's structure is a minimum from a search about one site. It needn't be the lowest there, nor its charge the stable one. The cell has one defect for about 100 O, and a uniform background cancels any charge. Its O are matched to the perfect film's by the least movement, which also names any vacant site, and a distance from the defect is from the nearest of that site and its H. r²SCAN and LAK are meta-GGAs, and HSE06 is a screened hybrid. A shift is a core electron's binding energy, as XPS sees it, less its element's mean in the perfect cell. An initial-state shift has no hole, and is that of the depth of r²SCAN's 1s level, for the metals too. A shift with the hole comes from the cost in total energy of taking an electron from one atom's O 1s, In 3d, Ga 2p or Zn 2p shell and out of the cell, while the valence electrons relax, without spin, and the atoms and the other core electrons are held. That cost less the 1s level's depth is set against its mean over eight O, or two atoms of that metal, drawn at random from the perfect cell, and the difference is added to the initial-state shift. A defect's cell is aligned with the perfect one on the levels of the half of the atoms that lie furthest from the defect. The atoms described are any hydroxyl's O, the nearest metal to any H on metal and, where electrons are trapped, the nearby metal or pair of metals whose spheres gain most s electrons in r²SCAN. Beside an H, those must also match the metals that hold the electrons in our DFT code. If that leaves no O or no metal, the most changed one is added, which is that within 4 Å whose 1s level the defect moves most, up or down. In, Ga and Zn count as bonded to O within 2.65, 2.35 and 2.5 Å, and to H within 2.45, 2.2 and 2.25, and H to O within 1.3.", "film's_making": "The film is modelled by 8 cubic, periodic and stoichiometric cells of 174 atoms, with no surface and no hydrogen of their own. A learned potential cooled each from a melt, at 10 K/ps from 1,900 to 700 K, at no pressure. r²SCAN relaxed the cells to zero pressure, though a cube keeps a shear stress of about 1 GPa, and aged them: it put a vacancy (neutral, and +2) or a proton at each O, or a hydride beside each metal atom, relaxed, undid that and relaxed again, and kept any form that was over 0.04 eV lower with no O–O or metal–metal bond. A wider search can still find lower ones. A sputtered or ALD film isn't made so, and its structure may differ.", "known_errors": "An initial-state shift can have the wrong sign beside a defect: in our first 450 or so defects, r²SCAN's hole added 0.4 to 1.0 eV at a hydroxyl, and took 0.3 to 1.0 eV from a metal with trapped electrons, 0.2 ± 0.1 from a hydride's metal and 0.1 ± 0.2 from an O beside a vacancy. Beside a charged defect that was alone, with no free carriers, the shifts would be roughly 0.2 eV higher for each positive charge and lower for each negative one, which can be 100% of them, and that isn't added. The few drawn atoms leave the zero of the shifts with a hole unsure by about 0.04 eV, or 8% of a shift of 0.5 eV. In five defects' cells, a cutoff of 600 eV or four k-points moved r²SCAN's shifts by at most 0.01 eV, or 2% of their mean size. Between gases, such shifts were within about 5% of those of PySCF with all electrons, though each metal had only two or three gases. No larger cell was tried, and no second code has repeated a film.", "lab_check": "Against hydroxyls' measured O 1s shifts in eight crystalline hydroxides and oxyhydroxides, r²SCAN's were 14% (0.16 eV) off on average, mostly too small, which passes our bar of 25%. LAK's and HSE06's were 12% off. In amorphous InGaZnO₄, ZnGa₂O₄ and ZnAl₂O₄, seven separations of O 1s from a metal's line, less the same in that metal's own oxide, were 92% (0.23 eV) off in r²SCAN, which misses that bar, though the sources themselves scatter by 0.1 to 0.3 eV. The shifts of metal–metal bonds in GaSe and InSe had the right sign and were 33% too small, but are too few for a test. No shift at a vacancy or a hydride was checked.", "series": "XPS shifts: added H atoms in amorphous In–Ga–Zn oxide (In:Ga:Zn = 1:4:1)", "cell": {"name": "cell 7, site 128", "atoms_with_no_defect": "In12 Ga48 Zn12 O102", "side_Å": 12.89, "film's_density_g/cm³": 5.53}, "charge": "−1", "hydrogen_is": "H on metal", "atoms_within_4_Å_of_the_defect_or_described_below,_by_their_numbers_in_this_cell,_xyz_in_Å": "H 174: 0.00 0.00 0.00; Zn 64: 1.22 0.37 -1.02; Ga 36: 0.67 -0.78 1.52; Ga 43: -1.21 1.64 1.26; O 129: 2.40 -0.05 0.62; O 82: -1.06 -1.70 1.49; O 159: -0.04 0.77 2.41; O 128: -1.50 -1.04 -1.79; O 164: -2.51 0.73 0.27; O 99: 1.22 -2.41 0.32; Ga 24: -1.82 -2.05 -0.26; O 163: -0.23 2.74 0.20; Ga 40: -2.33 0.61 -1.63; O 140: -0.99 1.62 -2.42; O 121: 1.11 -0.13 -2.95; O 96: 1.75 2.17 -1.75; Ga 42: 0.06 3.01 -1.61; Ga 48: 2.91 -1.81 0.07; Ga 34: -0.40 -1.49 -3.34; O 151: 1.65 -1.55 2.91; Ga 47: -3.52 -0.42 1.52; O 120: -1.11 -3.67 -0.72; O 73: 3.27 -1.47 -1.70; Ga 53: 0.25 -3.94 0.50", "about_this_form": ["This form came from a search for H on metal, which usually isn't the lowest at this charge: in r²SCAN a hydroxyl beside a metal–metal bond is often lower.", "The film doesn't go back once this defect is undone, so its changes include a lasting rearrangement."], "atoms": [{"line": "O 1s of atom 129", "is": "the most changed O within 4 Å", "neighbours_(and_how_many_O_each_metal_has)": "Ga at 1.91 Å (4 O), Zn at 2.06 Å (3 O), Ga at 2.08 Å (5 O), In at 2.16 Å (5 O)", "from_the_defect_Å": 2.48, "in_the_perfect_film": "Ga at 1.95 Å (4 O), Ga at 2.03 Å (5 O), Zn at 2.03 Å (4 O), In at 2.33 Å (5 O)", "moved_from_there_Å": 0.28, "initial-state_shift_in_r²SCAN_eV": 0.12, "of_which_the_change_from_the_perfect_film_eV": -0.63, "shift_with_the_hole_eV": {"r²SCAN": -0.03, "LAK": -0.03, "HSE06": -0.04}}, {"line": "Zn 2p of atom 64", "is": "the nearest metal to an H on metal", "neighbours": "O at 2.00, 2.01 and 2.06 Å; H at 1.64 Å; nearest metal Ga at 2.74 Å", "from_the_defect_Å": 1.64, "in_the_perfect_film": "O at 1.90, 1.96, 2.03 and 2.19 Å; nearest metal Ga at 2.85 Å", "moved_from_there_Å": 0.71, "initial-state_shift_in_r²SCAN_eV": 0.82, "of_which_the_change_from_the_perfect_film_eV": 0.11, "shift_with_the_hole_eV": {"r²SCAN": 0.55, "LAK": 0.57, "HSE06": 0.53}}], "other_atoms_within_4_Å": {"columns": "the atom (and its neighbours), its distance from the defect in Å, its initial-state shift in r²SCAN, and the change in that from the perfect film, in eV", "rows": ["Ga 36 (5 O and 1 H, was 5 O) 1.83 -0.02 -0.36", "Ga 43 (4 O) 2.39 0.09 -0.06", "O 82 (Ga3) 2.50 0.20 -0.24", "O 159 (Ga3) 2.53 0.03 -0.28", "O 128 (Ga3) 2.55 0.40 0.10", "O 164 (Ga3) 2.63 0.79 -0.14", "O 99 (Ga3) 2.72 -0.03 -0.32", "Ga 24 (4 O) 2.75 0.16 0.09", "O 163 (InGa2) 2.76 0.01 -0.12", "Ga 40 (4 O) 2.91 0.46 0.10", "O 140 (Ga3) 3.08 0.29 0.30", "O 121 (Ga2Zn) 3.16 -0.27 0.61", "O 96 (Ga2Zn) 3.29 -0.09 -0.16", "Ga 42 (5 O) 3.41 0.14 0.08", "Ga 48 (4 O) 3.43 0.00 -0.45", "Ga 34 (5 O) 3.68 -0.10 0.39", "O 151 (Ga2Zn) 3.69 -0.37 -0.21", "Ga 47 (4 O) 3.86 0.08 -0.12", "O 120 (InGa2) 3.90 -0.03 -0.04", "O 73 (InGa2, was InGa2Zn) 3.97 0.44 -0.58", "Ga 53 (4 O) 3.98 -0.10 -0.17"]}, "initial-state_shifts_in_r²SCAN_of_the_cell's_102_O": {"mean_change_from_the_perfect_film_of_the_13_within_4_Å_eV": -0.13, "greatest_eV": {"here": 0.88, "at_the_same_sites_in_the_perfect_film": 1.22}, "number_over_+0.8_eV": {"here": 1, "at_the_same_sites_in_the_perfect_film": 3}}, "rough_addition_to_the_shifts_beside_the_defect_if_it_were_alone,_with_no_background_or_free_carriers,_as_a_point_charge_in_the_film's_calculated_static_permittivity_eV": -0.22, "mean_seconds_for_one_hole_on_16_vCPUs,_with_the_last_two_starting_from_r²SCAN's_orbitals": {"the start in PBEsol": 234, "r²SCAN": 380, "LAK": 356, "HSE06": 2510}, "run_times": ["r²SCAN ground state, with core levels and field gradients, in VASP, 2 runs (174 to 175 atoms): 881 to 968 s each on 16 vCPUs (AMD EPYC).", "single points with a core hole in r²SCAN, then LAK, then HSE06, in VASP, 2 runs (175 atoms): 2,663 to 4,300 s each on 16 vCPUs (AMD EPYC, Intel Xeon).", "LAK ground state, with core levels and field gradients, in VASP (175 atoms): 981 s on 16 vCPUs (Intel Xeon).", "HSE06 ground state, with core levels and field gradients, in VASP (175 atoms): 3,366 s on 16 vCPUs (AMD EPYC)."]}